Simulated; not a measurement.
{"material": "amorphous Ni₅₇Ta₄₃", "nominal_atomic_percent": {"Ni": 57.0, "Ta": 43.0}, "how_its_cells_were_made": "The learned potential PET-MAD-S 1.6 cooled 6 melts of about 100 atoms (starting temperature 2200 to 2400 K) at 17 to 19 K/ps, with its pressure corrected to DFT's, to 45% of their starting temperature, and then to 300 K in a few ps. VASP, in r²SCAN at one k-point, without spin, then relaxed each glass's atoms and volume at 0 K. So fast a quench leaves more disorder than a real glass has, and the composition may really crystallise or unmix.", "cell": "Number 2 of 6. One cell's values scatter about the glass's.", "atoms_in_the_cell": {"Ni": 58, "Ta": 44}, "structure": {"method": "A learned potential's quench, relaxed in r²SCAN by VASP.", "cubic_cell_side_angstrom": 11.2, "positions_angstrom": {"Ni": [[0.0, 1.92, 9.07], [6.15, 1.91, 4.0], [0.85, 3.57, 1.13], [6.49, 4.3, 4.94], [6.14, 6.61, 5.93], [3.29, 3.87, 0.76], [7.48, 3.38, 1.23], [3.9, 2.42, 4.44], [4.85, 8.79, 2.07], [6.33, 10.49, 6.5], [4.61, 1.6, 9.07], [0.65, 4.5, 8.88], [3.13, 10.03, 0.78], [1.32, 1.78, 4.89], [9.55, 8.93, 0.8], [1.73, 11.17, 2.57], [9.37, 6.63, 0.16], [9.73, 0.05, 1.12], [8.86, 10.07, 3.29], [8.14, 4.45, 10.21], [0.88, 8.68, 5.4], [11.1, 8.07, 10.32], [3.11, 5.44, 9.85], [7.03, 2.61, 8.82], [5.54, 10.86, 0.8], [6.35, 1.57, 10.94], [0.2, 7.29, 1.64], [1.51, 6.96, 8.84], [2.38, 8.57, 7.11], [8.48, 9.65, 7.32], [2.36, 6.9, 5.18], [0.73, 2.88, 6.99], [4.22, 10.58, 9.93], [4.68, 3.89, 8.37], [7.45, 6.69, 9.59], [3.78, 8.09, 9.16], [10.21, 10.4, 5.5], [8.1, 3.02, 6.25], [11.11, 9.22, 3.33], [10.24, 1.78, 5.67], [5.04, 2.05, 1.7], [4.25, 5.93, 4.38], [4.46, 4.23, 6.01], [9.91, 2.42, 1.55], [4.67, 0.33, 5.31], [9.91, 7.91, 5.45], [2.28, 7.76, 0.13], [7.66, 5.07, 2.94], [3.41, 1.26, 0.19], [8.38, 7.13, 7.27], [6.35, 10.3, 3.8], [5.24, 6.18, 9.52], [7.85, 10.69, 10.98], [10.43, 3.75, 10.62], [2.24, 0.71, 9.15], [10.5, 4.13, 5.48], [0.13, 3.46, 3.4], [2.49, 4.46, 7.53]], "Ta": [[4.52, 8.72, 5.11], [8.65, 3.03, 3.81], [2.49, 3.06, 9.78], [8.8, 1.88, 10.57], [10.66, 0.74, 3.35], [0.73, 1.3, 0.27], [2.04, 4.26, 5.06], [6.84, 5.04, 7.79], [6.12, 8.27, 7.81], [4.22, 11.12, 2.9], [9.87, 4.88, 1.8], [0.13, 6.46, 4.05], [6.15, 7.01, 3.38], [3.08, 2.02, 6.89], [8.95, 0.81, 7.71], [2.41, 2.36, 2.58], [10.49, 10.74, 9.78], [8.51, 8.73, 9.7], [0.97, 5.66, 11.09], [8.05, 0.51, 5.05], [0.38, 5.99, 6.81], [9.02, 7.43, 2.84], [0.68, 9.68, 0.98], [7.52, 0.99, 2.09], [7.62, 8.64, 5.15], [5.59, 8.56, 10.7], [6.53, 11.07, 8.97], [6.98, 6.14, 0.77], [3.87, 10.46, 7.49], [0.71, 0.13, 7.17], [7.25, 9.18, 1.67], [5.23, 4.22, 2.7], [4.16, 6.38, 0.96], [9.91, 6.16, 9.04], [1.84, 9.51, 9.51], [2.22, 5.45, 2.58], [2.46, 8.34, 3.0], [5.88, 2.12, 6.67], [3.87, 6.41, 7.3], [8.6, 5.67, 5.23], [9.6, 3.62, 8.05], [5.48, 3.88, 10.72], [2.27, 10.67, 4.97], [10.86, 8.7, 7.7]]}}, "density": {"method": "The volume that VASP's r²SCAN gave after the learned potential's quench.", "known_error": "Against 31 measured amorphous metals it was 3% high on average, and its root-mean-square error in a change was 9%.", "g_per_cm3": 13.4}, "resistivity": {"method": "Calculated by the Kubo–Greenwood formula, in r²SCAN without spin, by our plane-wave PAW DFT code, at 500 eV on a shifted 3×3×3 mesh. The formula's delta function is broadened to a half-width of 0.1 eV at 1/e of its height. The conductivity is averaged over the axes. The structure is VASP's relaxed one, with no thermal motion, so the temperature enters only by the Fermi function. Spin–orbit coupling, localisation beyond the cell, and a real sample's impurities, voids and surfaces are left out.", "known_error": "It narrowly missed our bar on 93 measured amorphous metals with under 40% of Mn, Fe and Co. It was about 10% low on average, and the root-mean-square error of the logarithm was 26% (32% among films), against 53% for one constant. By a split made afterwards, the 71 that are based on transition metals give 21% against 28%, with 83% of clearly different pairs in the right order, where our bar is 85%. All ten that measure over 300 µΩ cm came out at 0.4 to 0.7 of that. Only one of the 93 held nitrogen, and none was a boride or phosphide of an early transition metal.", "at_300_k_microohm_cm": 158.0, "at_other_broadenings_microohm_cm": {"0.05 eV": 168.0, "0.2 eV": 156.0, "0.4 eV": 158.0}, "notes_on_the_results": {"cautions": ["Among the checked alloys that were calculated at 100 to 200 µΩ cm, one constant did as well as this method (22%), so a small difference from another such alloy may not be real."]}}, "density_of_states": {"method": "Our sums over the same levels, in r²SCAN without spin, by our plane-wave PAW DFT code, each broadened by exp(−x²/s²) with s = 0.15 eV, and counting both spins.", "known_error": "It wasn't checked against measurements. A measured Sommerfeld coefficient is larger than the bare one, by the electrons' coupling to vibrations and spins.", "at_the_fermi_level_per_ev_and_atom": 0.83}, "run_times": ["r²SCAN ground state and Kubo–Greenwood sums in our DFT code (102 atoms): 332 s on 16 vCPUs (AMD EPYC)."]}